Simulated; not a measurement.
{"formula": "CuAlTeS", "space_group": "I2_12_12_1", "property": "electric field gradients and quadrupole couplings", "method": {"name": "r²SCAN", "program": "dft", "known_error": "In our tests on 74 crystals, 83 quadrupole couplings of various elements lay typically 10% from the measured ones, and within 25% four times in five, though small ones can be far off."}, "notes": ["The gradients are for atoms at rest. Vzz is the tensor's principal value of largest size. A coupling is the size of eQVzz/h, for the isotope's tabulated quadrupole moment Q (Stone, IAEA, INDC(NDS)-0833, 2021).", "Spin–orbit coupling is left out, which can move the gradients at and beside Te. In our tests it moved some heavy elements' by next to nothing, and Bi's in Bi₂Se₃ by over half.", "The remaining notes are on the crystal's structure and ground state.", "r²SCAN puts Cu's and Ag's filled d levels too high, so such a compound's gap is typically 0.6 to 1.1 eV too narrow, and can close."], "structure": {"cell": {"a": 5.676, "b": 5.689, "c": 11.198}, "sites": [["Cu", "4c", 0, 0.25, 0.1009], ["Al", "4c", 0, 0.25, 0.6105], ["Te", "4a", 0.2376, 0, 0.25], ["S", "4b", 0.25, 0.5139, 0]], "relaxed_in": "r²SCAN", "starting_structure": "a calculated one from the Open Quantum Materials Database"}, "values": {"sites": {"Cu": {"Vzz_1e21_V_per_m2": -1.28, "asymmetry": 0.08, "Vzz_axis": "at 30° to its shortest bond (to S)", "isotope": "63Cu", "quadrupole_coupling_size_MHz": 6.83, "highest_NQR_line_MHz": 3.42}, "Al": {"Vzz_1e21_V_per_m2": -0.27, "asymmetry": 0.68, "isotope": "27Al", "quadrupole_coupling_size_MHz": 0.947, "highest_NQR_line_MHz": 0.264}, "Te": {"Vzz_1e21_V_per_m2": 18.9, "asymmetry": 0.72}, "S": {"Vzz_1e21_V_per_m2": -5.98, "asymmetry": 0.41, "isotope": "33S", "quadrupole_coupling_size_MHz": 10.0, "highest_NQR_line_MHz": 5.16}}}, "ground_state": {"method": "r²SCAN", "program": "dft", "energy_above_hull_meV_per_atom": 71, "magnetic_order": "none"}, "notes_on_the_results": {"notes": ["Among the atoms of Cu, Vzz lies along 2 different directions.", "By Löwdin's projections, Cu's d orbitals hold 9.85 electrons, and dxy + dx²−y² − (dxz + dyz)/2 − dz² is +0.01, with z along the axis of Vzz. These counts move charge from anions to cations, so they compare only between sites with like neighbours, and to about 0.03 electron. A positive imbalance makes Vzz more positive, but uneven p orbitals, which aren't counted, often outweigh it."]}, "run_times": {"this_property": ["r²SCAN single point with electric field gradients (8 atoms, 200 k-points): 13 s on 4 vCPUs (AMD EPYC).", "r²SCAN single point (8 atoms, 200 k-points): 19 s on 4 vCPUs (AMD EPYC).", "Together these used 2.1 vCPU-minutes."]}}